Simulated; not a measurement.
{"formula": "Sc6WO12", "space_group": "R-3", "property": "band gap's change with temperature", "method": {"name": "the non-adiabatic theory of Allen, Heine and Cardona, with r²SCAN's electrons and harmonic phonons from displaced atoms in a supercell, and a learned potential's thermal expansion", "program": "VASP 6.6.1, with our DFT code for the Born charges, the electronic permittivity and the expansion's effect on the gap; UPET 0.3.1 for the learned potentials; phonopy 4.13.0 to test the phonons; and our own scripts for the force constants, the longest polar waves, Fröhlich's estimate and the expansion", "known_error": "In our tests on tetrahedral group IV, III–V and II–VI semiconductors, 12 slopes near 300 K were typically 12% off measurement, mostly too gentle, and 15 zero-point shifts 40% off (most against the values in Miglio et al., arXiv:2011.12765), mostly too large in size, but other crystals may err far more: in LiH the method missed nearly all of the gap's measured fall from 0 to 300 K."}, "notes": ["Each shift, and each change of the cell, is from the static crystal, whose atoms are at rest. A band edge's shift is positive upward in energy. The edges' wave vectors are the ground state's, and a real or warm crystal may order its valleys otherwise. Excitons, spin–orbit coupling and the phonons' anharmonicity are left out.", "The thermal expansion is by the quasi-harmonic approximation to first order, in the learned potential PET-OMAD, on a structure that the potential relaxed and DFT didn't. Its strains are put on the cell that is given, and DFT gives their effect on the gap.", "Such potentials' expansions are typically 10 to 20% off measurement, and sometimes far more, and they often err on which axis expands more.", "The phonons were calculated in one supercell, of 57 atoms and with one wave vector for its electrons, and interpolated to a mesh of 12×12×12, with a correction for longer polar waves.", "A broadening of the levels by 20 meV leaves the polar phonons' part of the slope unsure by about 20%, and usually too steep.", "With W, spin–orbit coupling can change an edge and its shift.", "Fröhlich's binding, αħω, is what the field of the polar phonons alone would give a carrier at its band edge, and is only for comparison. Its mass is the square of the mean of √m over directions and over the edge's bands, a polar phonon's energy from the edge.", "A band edge's k is in the reciprocal vectors of the cell that is given.", "The gap at 300 K is the ground state's gap without spin–orbit coupling plus the shift, so it has that gap's error.", "The remaining notes are on the crystal's structure and ground state.", "In a wide-gap oxide of Ti, V, Nb, Ta, Mo or W, the gap in r²SCAN is typically 0 to 15% below the measured edge of absorption, by our tests."], "caution": "Some of these results are doubtful; see the notes after them.", "values": {"slope_at_300_K_meV_per_K": -0.72, "zero_point_shift_meV": -777, "shift_at_300_K_meV": -890, "change_from_0_to_300_K_meV": -113, "band_gap_at_300_K_in_r²SCAN_eV": 2.74, "by_vibrations_at_a_fixed_lattice": {"slope_at_300_K_meV_per_K": -0.71, "zero_point_shift_meV": -773, "shift_at_300_K_meV": -885}, "by_thermal_expansion": {"slope_at_300_K_meV_per_K": -0.01, "zero_point_shift_meV": -4, "shift_at_300_K_meV": -5}, "valence_edge_at_a_fixed_lattice": {"at": "Γ", "slope_at_300_K_meV_per_K": 0.36, "zero_point_shift_meV": 269, "shift_at_300_K_meV": 324}, "conduction_edge_at_a_fixed_lattice": {"at": "a point near k = (0, 0, 1.02)", "slope_at_300_K_meV_per_K": -0.35, "zero_point_shift_meV": -504, "shift_at_300_K_meV": -561}, "frohlich_coupling": {"hole": 3.2, "electron": 6.3}, "frohlich_binding_meV": {"hole": 256, "electron": 493}, "frohlich_mass_m_e": {"hole": 2.0, "electron": 7.5}, "mean_electronic_permittivity": 4.8, "mean_static_permittivity": 27.2, "mean_polar_phonon_meV": 79, "mean_phonon_meV": 47, "rms_displacement_along_one_axis_pm": {"O": {"0 K": 5.4, "300 K": 7.8}, "Sc": {"0 K": 4.2, "300 K": 7.1}, "W": {"0 K": 2.6, "300 K": 5.5}}, "volume_change_in_a_learned_potential_percent": {"0 K": 0.79, "300 K": 1.16}, "axes_change_at_300_K_in_a_learned_potential_percent": {"a": 0.36, "c": 0.44}}, "structure": {"cell": {"a": 9.242, "c": 8.728}, "sites": [["Sc", "18f", 0.0331, 0.2498, 0.639], ["W", "3a", 0, 0, 0], ["O", "18f", 0.0243, 0.1847, 0.8796], ["O", "18f", 0.0242, 0.2169, 0.3945]], "relaxed_in": "r²SCAN", "starting_structure": "a calculated one from the Materials Cloud three-dimensional crystals database, as copied in the data set Massive Atomic Diversity"}, "ground_state": {"method": "r²SCAN", "program": "our DFT code", "energy_above_hull_meV_per_atom": 0, "band_gap_eV": 3.63, "band_gap_with_spin_orbit_eV": 3.56, "magnetic_order": "none"}, "notes_on_the_results": {"notes": ["Relaxed again for the vibrations, in the same cell, the atoms move by up to 0.01 Å.", "A second learned potential, PET-MAD, gives its own expansion, likewise of a structure that it relaxed, which moves the gap by −3 meV at 0 K and −3 meV at 300 K, with a slope of −0.004 meV/K.", "Halving that mesh moves the shifts at 0 and 300 K by 2 and 2 meV, and the slope by 0.00 meV/K.", "An electron couples so strongly that it may well trap itself, which this theory leaves out.", "In VASP's runs for the vibrations, the gap between the wave vectors of the ground state's edges is 3.58 eV before any shift."]}, "run_times": {"this_property": ["Our DFT code, r²SCAN DFPT permittivity and Born charges with their ground state (19 atoms, 54 k-points, 96-point k-mesh for the field's response in a reduced basis): 1.9 min on 16 vCPUs (AMD EPYC).", "The learned potential PET-OMAD, relaxation, and quasi-harmonic phonons in supercells (19-atom unit cell): 2.2 min on 4 vCPUs (Intel Xeon).", "Our DFT code, r²SCAN single point, 7 runs (19 atoms, 160 k-points): 9 to 13 s each on 4 vCPUs (AMD EPYC), summing to 72 s.", "Our DFT code, r²SCAN single point with band energies, 9 runs (19 atoms, 54 k-points): from 5 s (bands at 1 k-point) to 26 s (bands at 41 k-points) on 4 vCPUs, summing to 2.2 min.", "Our DFT code, r²SCAN single point with band energies, 2 runs (19 atoms, 54 k-points, bands at 45 k-points): 4 to 10 s each on 16 vCPUs.", "The learned potential PET-MAD, relaxation, and quasi-harmonic phonons in supercells (19-atom unit cell): 3.7 min on 4 vCPUs (Intel Xeon)."]}}